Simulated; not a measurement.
{"formula": "HfO2", "space_group": "P2_1/c", "property": "relaxed structure and ground state", "method": {"name": "rev-vdW-DF2", "program": "VASP 6.6.1", "in_general": "The crystal is relaxed with density functional theory in VASP, a plane-wave PAW code, using rev-vdW-DF2, a nonlocal van der Waals functional, with spin. DFT starts from a learned potential's guess (PET-MAD or PET-OMat) where that lies near the starting structure, and from the starting structure too where the guess goes far. A few collinear magnetic orders are tried wherever a moment survives, and the relaxation keeps the starting symmetry unless such an order lowers it. All this is at 0 K, for perfectly ordered crystals, without zero-point energy, spin–orbit coupling or a Hubbard U. VASP gives the energies, forces and stresses, and our own optimiser moves the atoms and the cell, with the stress corrected for the finite cutoff."}, "values": {"volume_Å3_per_atom": 11.59, "density_g_per_cm3": 10.05, "formation_energy_eV_per_atom": -3.688, "band_gap_eV": 3.96, "least_direct_gap_eV": 4.04, "magnetic_order": "none"}, "structure": {"cell": {"a": 5.12, "b": 5.198, "c": 5.298, "beta": 99.52}, "sites": [["Hf", "4e", 0.223, 0.0423, 0.2919], ["O", "4e", 0.053, 0.7418, 0.5201], ["O", "4e", 0.4289, 0.1636, 0.6585]], "relaxed_in": "rev-vdW-DF2", "starting_structure": "a measured one from the Crystallography Open Database", "before_relaxation": {"space_group": "P2_1/c", "cell": {"a": 5.118, "b": 5.186, "c": 5.284, "beta": 99.35}, "sites": [["Hf", "4e", 0.2245, 0.0397, 0.292], ["O", "4e", 0.0513, 0.7419, 0.5199], ["O", "4e", 0.4258, 0.1684, 0.6533]]}}, "measured": ["Measured at an unlisted temperature: a = 5.118 Å, b = 5.186 Å, c = 5.284 Å and β = 99.35° (Journal of Solid State Chemistry 179, 512, 2006; COD 1528988). The relaxed volume is 0.5% larger. In the measured cell, the relaxed fractional coordinates put every atom within 0.04 Å of its measured place."], "notes_on_the_results": {"notes": ["Relaxed HfO₂: space group P2_1/c, 12 atoms in the primitive cell, 11.59 Å³ per atom, 10.05 g/cm³", "Neighbours: Hf has 7 O at 2.05 to 2.24 Å. O1 has 4 Hf (1 at 2.14, 1 at 2.17 and 2 at 2.24 Å). O2 has 3 Hf (1 at 2.05, 1 at 2.06 and 1 at 2.15 Å). The shortest Hf–Hf distance is 3.32 Å.", "Formation energy: −3.688 eV per atom, from hcp Hf (space group P6_3/mmc) and O₂ molecules.", "Magnetism: no moments survive from a start with parallel spins.", "Band gap (rev-vdW-DF2): 3.96 eV, indirect, from Γ to the zone-boundary point k = (0.5, 0, 0). The least direct gap is 4.04 eV, at a point near k = (0.46, 0, 0.12). Here k is in the reciprocal axes of the conventional cell."]}, "run_times": {"this_calculation": ["VASP, rev-vdW-DF2 single point, 2 runs (12 atoms): 64 s (36 k-points, spin-polarised, light settings) and 2.0 min (144 k-points) on 16 vCPUs (AMD EPYC).", "The learned potential PET-OMat, finite-difference Hessian to precondition DFT's relaxation (12 atoms): 11 s on 4 vCPUs (AMD EPYC).", "VASP, rev-vdW-DF2 relaxation (12 atoms, 36 k-points, 3 steps): 81 s on 16 vCPUs (AMD EPYC).", "VASP, rev-vdW-DF2 single point with band energies (12 atoms, 72 k-points, bands at 219 k-points): 3.2 min on 16 vCPUs (Intel Xeon).", "Together these used 2.1 vCPU-hours."]}}